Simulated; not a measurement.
{"formula": "Mg5PdPt4", "space_group": "P4/mmm", "property": "orbital make-up of the electronic states", "method": {"name": "r²SCAN, with Löwdin's projections of the states", "program": "our DFT code", "known_error": "In our tests on 61 crystals, our DFT code and VASP agreed within 0.05 eV on a centre and 1 point on a share nine times in ten, but another choice of orbitals often changes a share by 10 to 60% of itself, and typically moves a centre by 0.1 eV, or by 0.3 for an early metal's d and 0.7 for a metal's p."}, "notes": ["Our DFT code projects the states on free atoms' orbitals, made orthogonal by Löwdin's method, and our own script averages over energy, so counts and shares are approximate.", "A shell's centre is the mean energy of the middle 80% of its filled states, over all its element's atoms, and its marks are the means around their 10% and 90% points. Its count includes its share of the bonds, so a formally empty shell has one too.", "Energies are from the Fermi level, and states are counted down to −12 eV. A shell may have gaps between its marks, so its centre is a mean and needn't be a level. Weight in a distant band can pull a mark far out, and the centre too.", "Densities of states are of both spins, and are converged to about 5%, except beside narrow peaks and in dips. Those at the Fermi level are averaged over about 0.1 eV, so beside a steep edge they take in its tail.", "These states are calculated without spin–orbit coupling, which would split Pt 5d."], "caution": "Some of these results are doubtful; see the notes after them.", "structure": {"cell": {"a": 2.997, "c": 17.231}, "sites": [["Mg", "1a", 0, 0, 0], ["Mg", "2g", 0, 0, 0.2], ["Mg", "2g", 0, 0, 0.3993], ["Pd", "1d", 0.5, 0.5, 0.5], ["Pt", "2h", 0.5, 0.5, 0.1002], ["Pt", "2h", 0.5, 0.5, 0.3006]], "relaxed_in": "r²SCAN", "starting_structure": "a calculated one from the Alexandria database"}, "values": {"filled_shells": {"Pd 4d": {"electrons_per_atom": 9.6, "centre_eV": -3.16, "lower_mark_eV": -4.4, "upper_mark_eV": -2.0}, "Pt 5d": {"electrons_per_atom": 9.4, "centre_eV": -3.35, "lower_mark_eV": -4.9, "upper_mark_eV": -1.9}}, "states_at_the_fermi_level_per_eV_per_atom": 0.19, "mean_states_per_eV_per_atom_in_ranges_from_the_fermi_level": {"−1.5 to 0 eV": 0.29, "−0.3 to 0 eV": 0.21, "0 to 0.3 eV": 0.2, "0 to 1.5 eV": 0.28}, "shares_at_the_fermi_level_percent": {"Pt 5d": 19, "Pd 4d": 4, "the rest": 77}, "states_at_the_fermi_level_per_eV_per_atom_of_its_element": {"Pd 4d": 0.087, "Pt 5d": 0.092}}, "ground_state": {"method": "r²SCAN", "program": "our DFT code", "energy_above_hull_meV_per_atom": 4, "magnetic_order": "none"}, "notes_on_the_results": {"notes": ["Within 1.5 eV of the Fermi level the density of states, per eV and atom and averaged over about 0.1 eV, is highest (0.54) at the lower end of that range. Within 1.5 eV of the Fermi level it is lowest (0.19) at the Fermi level.", "The rest of the states lies in shells that aren't named, such as most elements' outer s, or in no orbital, as between the atoms. At the Fermi level it is so large that the named shells are a poor description. Most metals' empty p shells aren't projected on, so their neighbours' counts and shares take in part of that weight."]}, "run_times": {"this_property": ["Our DFT code, r²SCAN single point with density of states (10 atoms, 432 k-points, 1,936-point k-mesh for the density of states): 17 s on 16 vCPUs (AMD EPYC)."]}}